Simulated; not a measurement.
{"formula": "Ba5Hf4S13", "space_group": "I4/mmm", "property": "Bader charges", "method": {"name": "r²SCAN+rVV10, with Bader's analysis of the density", "program": "our DFT code", "known_error": "In our tests on over 100 crystals, our DFT code's and VASP's mean charges of an element differed by 0.01 e in the median, and by about 0.3 e at most, in perchlorates, where our DFT code's match a calculation with all the electrons."}, "notes": ["Sites are numbered by element in the order of the structure's list, and are given only where an element's atoms differ by 0.05 e or more.", "A Bader charge is not an oxidation state: in a salt it's usually smaller, and in an alloy it also counts how the atoms share the space.", "Our own script averages the atoms' charges, and gives any maximum of the density on a bond between two like atoms of a non-metal or metalloid to those atoms.", "The values leave out spin–orbit coupling."], "caution": "The crystal's structure or ground state is in some doubt; see the notes after the results.", "structure": {"cell": {"a": 4.965, "c": 45.407}, "sites": [["Ba", "2a", 0, 0, 0], ["Ba", "4e", 0, 0, 0.1072], ["Ba", "4e", 0, 0, 0.211], ["Hf", "4e", 0, 0, 0.3339], ["Hf", "4e", 0, 0, 0.4449], ["S", "2b", 0, 0, 0.5], ["S", "4e", 0, 0, 0.2792], ["S", "4e", 0, 0, 0.3903], ["S", "8g", 0, 0.5, 0.0546], ["S", "8g", 0, 0.5, 0.1632]], "relaxed_in": "r²SCAN+rVV10", "starting_structure": "a calculated one from the Materials Project"}, "values": {"mean_charges_e": {"Ba": 1.55, "Hf": 2.25, "S": -1.29}, "charges_of_unlike_sites_e": {"S1": -1.28, "S2": -1.33, "S3": -1.28, "S4": -1.28, "S5": -1.28}, "mean_basin_volumes_Å3": {"Ba": 27.4, "Hf": 11.7, "S": 28.9}}, "ground_state": {"method": "r²SCAN+rVV10", "program": "our DFT code", "energy_above_hull_meV_per_atom": 14, "magnetic_order": "none"}, "notes_on_the_results": {"notes": ["The remaining notes are on the crystal's structure and ground state.", "At its size, the gap in r²SCAN+rVV10 is typically 20 to 40% too narrow, by our tests, and can be under half the real one."]}, "run_times": {"this_property": ["Our DFT code, r²SCAN+rVV10 single point with Bader charges (22 atoms, 81 k-points): 20 s on 16 vCPUs (AMD EPYC)."]}}